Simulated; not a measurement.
{"material": "amorphous SiO₂/largely crystalline HfO₂ with an oxide layer of 50% Sr and 50% Ti", "family": "dipole layers between amorphous silica and largely crystalline hafnia", "design": {"dopant": "Sr", "codopant": "Ti", "share": 50}, "added_cations_1e14_per_cm2": {"Sr": 3.63, "Ti": 3.63}, "method": "Learned potentials made this structure. NEP89 quenched the two films, and PET-MAD relaxed them, and then, with every mass set to 25 u, melted the middle of the stack at 5000 K, held it at 3200 K for 4.5 ps, cooled it to 1400 K in 9 ps and then to 100 K, and relaxed it. r²SCAN at 500 eV (PAW, Γ point, dipole correction) then relaxed it for up to 12 steps, towards 0.12 eV/Å. Atoms tagged 0 stayed where the potentials put them, and those tagged 2 moved as one body. The undoped stacks' and crystalline oxides' values were calculated beforehand in the DFT code, with the same PAW files. A threshold shift is the vacuum step of a blank, which is the same stack with a layer of HfO₂, less this stack's.", "check_against_measurements": "This method missed its check: for six elements, differences between mean shifts were 0.32 V off, where 0.25 was allowed and predicting no change gives 0.44. That supports a large change's direction, and not its size. The other quantities are unchecked. Measured with Sr alone, in other stacks: the most negative of five caps of unknown dose (Kirsch et al., Applied Physics Letters, 2008), whose shifts were 0.25 to 0.6 V in size (Sivasubramani et al., VLSI Symposium 2007). Measured with Ti alone, in other stacks: about +0.25 V for 1 nm of its oxide (Maeng et al., Applied Physics Letters 96, 082905, 2010).", "limits": "There is no silicon channel, gate metal or fixed charge, and the layer was put at the interface by hand. The potentials have no explicit long-range electrostatics. PET-MAD's energies favour large dipoles more than r²SCAN's do, so it probably exaggerates differences between layers. The slab's free faces can set its gap. The melt's height is fixed by an assumed volume for each oxide, which the added thickness mostly repeats.", "note": "This is one small glass. Its step scatters from glass to glass by 0.6 to 1.2 V, depending on the layer, so only the mean of many is a prediction. A state's shares are as the DFT code divides it among the atoms, and another division would give other shares.", "zero_of_the_shifts": "The blank only adds HfO₂ to HfO₂, which should shift nothing, yet its vacuum step lies 0.26 ± 0.05 V from that of the stack with no layer, for an unknown cause. So the zero of these shifts is unsure by about that much, and those from the blank were mostly more negative than the measured ones.", "threshold_shift_of_all_cells_V": {"mean": -0.597, "standard_error": 0.075, "cells": 128, "mean_from_the_stack_with_no_layer": -0.332}, "r2SCAN": {"vacuum_step_hafnia_less_silica_eV": -0.927, "slab_gap_eV": 3.381, "highest_filled_state_shares": {"O": 0.94, "Si": 0.04, "Hf": 0.0, "Sr": 0.01, "Ti": 0.0}, "lowest_empty_state_shares": {"O": 0.2, "Si": 0.01, "Hf": 0.05, "Sr": 0.01, "Ti": 0.74}, "threshold_shift_V": -0.75, "largest_force_left_eV_per_angstrom": 0.072, "dopants": {"Sr": {"effective_coordination_number": 4.71, "oxygen_bond_angstrom": 2.498, "share_of_its_oxygens_on_Si": 0.69, "share_of_its_oxygens_on_Hf": 0.31}, "Ti": {"effective_coordination_number": 4.36, "oxygen_bond_angstrom": 1.866, "share_of_its_oxygens_on_Si": 0.58, "share_of_its_oxygens_on_Hf": 0.47}}, "Si_O_Si_bridges": 38, "oxygens_on_one_Si": 20, "O_O_bonds": 0}, "structure_from_the_learned_potentials": {"cell_angstrom": [10.5, 10.5, 29.0], "elements": "O O O O Si O O Si Si Si O O Si O O O O Si Si O O O O O Si Si O Si O O O O O Si Si Si O Si Si Si Si O O O O O O Si O O O O O O O O O O Si Si Si O O Si O O Si O O O Si O O O Hf O O Hf O O O Hf O O Hf O Hf Hf O O O O Hf Hf Hf O O O Hf Hf O O O O O O O Hf Hf Hf Hf O O Hf Hf O O O O Hf O O Hf Hf O Hf O Hf O O O Hf O O O O O O Hf O O O O O Sr Ti O O O O Ti Ti Sr Sr O O O Ti O O O Sr O O", "tags": "01001011111001110110111010011010100000000111001001101010000100000110111021211212122221222112111221122222221111111222111112112112121212122222121111111111111111111111", "positions_angstrom": [[6.782, 2.084, 7.487], [0.924, 5.527, 10.84], [2.41, 1.189, 8.284], [6.141, 0.869, 5.247], [1.408, 6.123, 12.336], [6.708, 7.78, 6.515], [7.702, 5.921, 15.46], [10.31, 2.034, 10.925], [10.251, 5.017, 9.816], [9.791, 8.461, 12.316], [2.079, 3.298, 15.127], [4.824, 8.987, 5.368], [7.979, 6.825, 6.933], [5.07, 2.495, 11.974], [4.741, 5.873, 10.056], [2.977, 6.458, 12.385], [10.348, 5.186, 8.169], [2.312, 0.544, 9.747], [8.303, 7.363, 9.898], [9.706, 1.882, 7.889], [1.274, 1.354, 10.666], [8.737, 3.863, 18.256], [8.835, 5.776, 10.201], [5.014, 4.557, 7.684], [4.715, 2.034, 10.459], [10.426, 5.354, 6.553], [1.465, 5.712, 6.102], [5.425, 1.714, 13.405], [2.103, 9.433, 9.401], [2.702, 5.34, 8.379], [10.104, 3.44, 10.156], [10.083, 3.88, 5.997], [10.035, 2.204, 12.484], [9.359, 0.531, 8.724], [7.016, 2.098, 5.874], [4.957, 0.007, 5.975], [5.346, 5.989, 5.425], [6.513, 0.741, 8.344], [1.21, 9.049, 8.007], [5.143, 7.518, 6.035], [9.977, 2.309, 6.343], [9.324, 8.322, 10.728], [2.772, 1.047, 16.229], [2.025, 5.705, 16.036], [9.336, 6.486, 6.058], [7.905, 10.429, 8.362], [3.718, 0.723, 10.511], [2.366, 6.455, 7.252], [0.948, 1.643, 6.008], [6.823, 7.433, 10.481], [6.029, 1.334, 9.775], [7.331, 5.355, 7.123], [0.971, 5.142, 13.62], [8.602, 1.874, 5.534], [4.12, 3.341, 9.707], [1.222, 7.476, 7.797], [6.362, 3.542, 5.474], [3.753, 7.246, 6.898], [2.174, 0.802, 6.688], [7.3, 4.643, 14.557], [5.979, 4.816, 6.404], [10.334, 9.829, 8.283], [5.356, 10.391, 7.573], [4.13, 4.898, 9.0], [1.809, 9.721, 6.66], [10.265, 4.4, 16.091], [1.159, 4.636, 15.167], [3.577, 0.885, 5.868], [9.296, 0.962, 10.26], [8.598, 7.8, 13.287], [9.582, 8.88, 16.81], [8.545, 7.534, 8.253], [7.632, 5.627, 21.926], [6.09, 8.024, 14.577], [2.38, 6.746, 22.223], [0.756, 6.931, 17.992], [9.662, 1.663, 15.072], [9.382, 1.495, 22.224], [2.515, 3.411, 17.971], [7.63, 8.153, 21.734], [4.559, 4.743, 16.766], [4.13, 4.163, 23.323], [4.122, 2.906, 21.74], [5.88, 8.119, 23.686], [2.38, 1.498, 22.224], [1.149, 9.832, 19.41], [5.882, 6.745, 22.218], [4.13, 9.412, 23.321], [2.383, 5.312, 23.753], [9.363, 6.924, 20.138], [8.348, 9.369, 15.868], [0.627, 8.153, 21.737], [7.623, 7.877, 19.53], [0.66, 2.87, 19.491], [4.106, 3.004, 19.469], [5.884, 5.311, 23.747], [0.628, 2.904, 21.742], [5.553, 10.287, 16.263], [5.689, 0.411, 18.058], [5.881, 1.495, 22.223], [9.381, 2.868, 23.695], [2.378, 8.12, 23.692], [5.88, 0.059, 23.75], [2.382, 0.061, 23.751], [4.13, 0.38, 21.931], [7.63, 2.903, 21.739], [0.586, 4.768, 18.945], [9.011, 2.448, 16.779], [7.575, 2.684, 19.589], [2.408, 5.534, 18.054], [4.185, 8.314, 19.533], [2.412, 7.213, 20.039], [4.681, 2.124, 17.736], [0.63, 9.408, 23.322], [7.631, 9.408, 23.32], [9.381, 0.058, 23.751], [4.716, 2.403, 14.698], [2.381, 1.893, 20.035], [0.284, 1.756, 17.826], [1.761, 0.282, 17.813], [9.421, 1.97, 20.154], [7.631, 0.378, 21.933], [5.551, 5.599, 18.245], [9.587, 5.715, 17.586], [9.38, 8.116, 23.689], [0.555, 8.032, 19.634], [6.128, 4.031, 19.331], [7.632, 4.161, 23.319], [6.168, 9.256, 19.17], [9.38, 5.31, 23.749], [4.079, 7.103, 17.961], [0.631, 4.16, 23.326], [3.849, 4.972, 19.415], [5.88, 2.871, 23.691], [5.839, 1.575, 20.05], [0.631, 0.377, 21.932], [0.633, 5.625, 21.933], [2.379, 2.87, 23.696], [9.383, 6.744, 22.22], [4.122, 8.155, 21.737], [7.598, 1.452, 17.916], [4.13, 5.629, 21.932], [9.547, 7.332, 16.238], [5.807, 6.925, 20.061], [4.374, 7.97, 10.97], [7.906, 7.749, 14.928], [7.554, 6.409, 18.143], [7.062, 1.675, 13.385], [0.571, 7.483, 12.515], [7.648, 3.305, 15.492], [4.941, 9.495, 14.754], [3.561, 2.694, 16.158], [1.161, 0.349, 14.278], [4.078, 6.284, 14.702], [3.388, 8.777, 14.776], [8.352, 4.227, 13.319], [0.491, 9.705, 16.627], [8.667, 2.421, 13.714], [9.178, 8.822, 18.418], [10.186, 9.903, 12.784], [4.913, 0.174, 13.287], [6.66, 5.066, 11.456], [3.723, 10.04, 18.564], [5.931, 4.93, 13.787]]}, "structure_after_r2SCAN": {"cell_angstrom": [10.5, 10.5, 29.0], "elements": "O O O O Si O O Si Si Si O O Si O O O O Si Si O O O O O Si Si O Si O O O O O Si Si Si O Si Si Si Si O O O O O O Si O O O O O O O O O O Si Si Si O O Si O O Si O O O Si O O O Hf O O Hf O O O Hf O O Hf O Hf Hf O O O O Hf Hf Hf O O O Hf Hf O O O O O O O Hf Hf Hf Hf O O Hf Hf O O O O Hf O O Hf Hf O Hf O Hf O O O Hf O O O O O O Hf O O O O O Sr Ti O O O O Ti Ti Sr Sr O O O Ti O O O Sr O O", "tags": "01001011111001110110111010011010100000000111001001101010000100000110111021211212122221222112111221122222221111111222111112112112121212122222121111111111111111111111", "positions_angstrom": [[6.782, 2.084, 7.487], [1.035, 5.586, 10.712], [2.41, 1.189, 8.284], [6.141, 0.869, 5.247], [1.519, 6.272, 12.152], [6.708, 7.78, 6.515], [8.003, 6.08, 15.277], [10.357, 2.074, 10.873], [10.303, 5.057, 9.8], [9.957, 8.628, 12.127], [2.212, 3.577, 14.847], [4.824, 8.987, 5.368], [7.979, 6.825, 6.933], [5.125, 2.645, 11.861], [4.794, 5.885, 10.004], [3.093, 6.54, 12.24], [10.348, 5.186, 8.169], [2.335, 0.534, 9.736], [8.37, 7.418, 9.891], [9.706, 1.882, 7.889], [1.303, 1.372, 10.625], [8.744, 4.196, 17.958], [8.926, 5.855, 10.224], [5.014, 4.557, 7.684], [4.71, 2.066, 10.41], [10.426, 5.354, 6.553], [1.465, 5.712, 6.102], [5.534, 1.857, 13.263], [2.125, 9.432, 9.383], [2.702, 5.34, 8.379], [10.139, 3.482, 10.117], [10.083, 3.88, 5.997], [10.19, 2.315, 12.434], [9.359, 0.531, 8.724], [7.016, 2.098, 5.874], [4.957, 0.007, 5.975], [5.346, 5.989, 5.425], [6.513, 0.741, 8.344], [1.21, 9.049, 8.007], [5.143, 7.518, 6.035], [9.977, 2.309, 6.343], [9.392, 8.469, 10.579], [2.868, 1.349, 15.967], [2.117, 5.96, 15.796], [9.336, 6.486, 6.058], [7.905, 10.429, 8.362], [3.733, 0.744, 10.508], [2.366, 6.455, 7.252], [0.948, 1.643, 6.008], [6.896, 7.471, 10.48], [6.028, 1.347, 9.76], [7.331, 5.355, 7.123], [0.974, 5.376, 13.428], [8.602, 1.874, 5.534], [4.065, 3.336, 9.646], [1.222, 7.476, 7.797], [6.362, 3.542, 5.474], [3.753, 7.246, 6.898], [2.174, 0.802, 6.688], [7.491, 4.86, 14.342], [5.979, 4.816, 6.404], [10.334, 9.829, 8.283], [5.356, 10.391, 7.573], [4.13, 4.898, 9.0], [1.809, 9.721, 6.66], [10.373, 4.618, 15.856], [1.253, 4.877, 14.948], [3.577, 0.885, 5.868], [9.299, 1.019, 10.247], [8.787, 7.931, 13.079], [9.699, 9.212, 16.496], [8.545, 7.534, 8.253], [7.684, 5.993, 21.611], [6.239, 8.166, 14.382], [2.432, 7.112, 21.908], [0.79, 7.244, 17.688], [9.734, 1.82, 14.926], [9.434, 1.86, 21.909], [2.577, 3.76, 17.711], [7.682, 8.519, 21.419], [4.734, 4.959, 16.472], [4.182, 4.528, 23.008], [4.174, 3.272, 21.425], [5.932, 8.485, 23.371], [2.432, 1.863, 21.909], [1.226, 10.139, 19.126], [5.934, 7.111, 21.903], [4.181, 9.777, 23.006], [2.435, 5.678, 23.438], [9.401, 7.273, 19.831], [8.476, 9.644, 15.511], [0.679, 8.518, 21.422], [7.682, 8.224, 19.209], [0.731, 3.208, 19.217], [4.17, 3.358, 19.188], [5.935, 5.676, 23.432], [0.68, 3.269, 21.427], [5.686, 10.506, 16.041], [5.761, 0.725, 17.802], [5.933, 1.861, 21.908], [9.433, 3.233, 23.38], [2.43, 8.485, 23.377], [5.932, 0.425, 23.434], [2.433, 0.427, 23.436], [4.182, 0.746, 21.616], [7.682, 3.269, 21.424], [0.604, 5.091, 18.655], [9.121, 2.698, 16.579], [7.618, 3.029, 19.3], [2.423, 5.884, 17.815], [4.249, 8.614, 19.22], [2.46, 7.522, 19.713], [4.73, 2.421, 17.482], [0.682, 9.774, 23.006], [7.683, 9.773, 23.005], [9.433, 0.424, 23.436], [4.876, 2.628, 14.52], [2.443, 2.201, 19.725], [0.378, 2.07, 17.576], [1.87, 0.61, 17.563], [9.476, 2.322, 19.843], [7.683, 0.744, 21.618], [5.618, 5.917, 17.938], [9.605, 6.008, 17.24], [9.432, 8.482, 23.374], [0.597, 8.352, 19.316], [6.167, 4.365, 19.051], [7.684, 4.527, 23.004], [6.217, 9.597, 18.922], [9.431, 5.676, 23.434], [4.153, 7.408, 17.634], [0.683, 4.525, 23.011], [3.914, 5.324, 19.117], [5.931, 3.236, 23.376], [5.888, 1.921, 19.76], [0.683, 0.742, 21.616], [0.684, 5.991, 21.618], [2.431, 3.236, 23.381], [9.434, 7.11, 21.904], [4.174, 8.521, 21.422], [7.659, 1.742, 17.669], [4.181, 5.995, 21.617], [9.683, 7.655, 15.947], [5.874, 7.262, 19.748], [4.525, 8.02, 10.909], [8.068, 7.959, 14.696], [7.6, 6.78, 17.808], [7.163, 1.794, 13.183], [0.768, 7.688, 12.214], [7.762, 3.491, 15.244], [5.091, 9.633, 14.571], [3.681, 2.995, 15.92], [1.267, 0.711, 14.019], [4.201, 6.459, 14.494], [3.553, 8.901, 14.598], [8.483, 4.37, 13.09], [0.608, 10.032, 16.351], [8.741, 2.572, 13.572], [9.245, 9.165, 18.092], [10.346, 10.069, 12.593], [4.992, 0.338, 13.13], [6.729, 5.048, 11.291], [3.798, 10.344, 18.278], [6.121, 5.203, 13.61]]}, "run_times": ["melt and quench of 2 cells with the learned potential PET-MAD, 64 runs (164 atoms): 2,207 to 5,026 s each on 4 vCPUs (AMD EPYC, Intel Xeon).", "r²SCAN relaxation, 128 runs (164 atoms): 118 to 1,129 s each on 16 vCPUs (AMD EPYC, Intel Xeon).", "HSE06 single point, 4 runs (164 atoms): 443 to 894 s each on 16 vCPUs (AMD EPYC, Intel Xeon)."]}